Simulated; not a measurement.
{"formula": "Fe6GaSi", "space_group": "P4/mmm", "property": "surface energy and work function", "of": {"face": "(1 0 1)", "termination": "half a plane of Fe, with 2 Fe at 0.82 Å and GaSi at 1.65 Å beneath it as cut"}, "method": {"name": "r²SCAN on a slab", "program": "dft", "known_error": "In our r²SCAN tests on four faces of Fe and Ni, work functions were 0.25 to 1.0 eV too low, and Fe's mean surface energy matched measurement; other magnets' are untested."}, "notes": ["The slab was started in the crystal's magnetic order, and no other was tried at the face.", "The surface stress is rough: in our test on one face of a metal, it went from 0.8 to 1.9 N/m with the mesh and the thickness.", "The moments are sizes, for each element's outermost atoms, however deep those lie. Each is within a sphere whose radius is about 0.4 of its atom's shortest bond, so a change in that bond at the face changes the value by that alone.", "The cut leaves half of one plane on each side, and a face that ends in a whole plane can have very different values.", "The slab is bare and stoichiometric. A learned potential (PET-OMat) chose its cut and starting positions, from which r²SCAN relaxed it. A reconstruction may have been missed, and no other thickness was tried.", "The remaining notes are on the crystal's structure and ground state.", "r²SCAN puts the magnetic metals Cr, Fe and Co too low in energy beside many of their compounds, so one that has been made can seem unstable, most of all where that element is among its competing phases.", "r²SCAN can give a metal moments that are too large, or that the real one lacks, and can choose the wrong order."], "caution": "The crystal's structure or ground state is in some doubt; see the notes after the results.", "values": {"surface_energy_J_per_m2": 2.34, "work_function_eV": 3.88, "tensile_surface_stress_averaged_over_directions_N_per_m": 0.7, "outer_atoms_move_out_from_slab_middle_A": {"Fe": -0.28}, "moment_within_spheres_of_topmost_atoms_μB": {"Fe": 2.85}, "their_moment_within_spheres_in_the_crystal_μB": {"Fe": 2.67}}, "structure": {"cell": {"a": 4.197, "c": 5.332}, "sites": [["Fe", "1a", 0, 0, 0], ["Fe", "1d", 0.5, 0.5, 0.5], ["Fe", "4i", 0, 0.5, 0.2402], ["Ga", "1b", 0, 0, 0.5], ["Si", "1c", 0.5, 0.5, 0]], "relaxed_in": "r²SCAN", "starting_structure": "a calculated one from the Open Quantum Materials Database", "slab": {"atoms": 64, "thickness_A": 13.2, "surface_cell": {"a": 6.79, "b": 8.39, "gamma": 90.0}}}, "ground_state": {"method": "r²SCAN", "program": "dft", "energy_above_hull_meV_per_atom": 35, "magnetic_order": "ferromagnetic"}, "notes_on_the_results": {"notes": ["The cut breaks 35.1 Fe–Fe (2.46 to 2.77 Å), 17.6 Fe–Ga (2.51 to 2.97 Å) and 10.5 Fe–Si (2.46 to 2.67 Å) bonds per nm², for the two new faces together.", "Another cut of this face gives 2.32 J/m², as the mean of its two sides.", "Another cut of this face gives 2.29 J/m², as the mean of its two sides.", "The remaining notes are on the crystal's structure and ground state.", "Another structure of this formula, one built by analogy with a form of Ni₆GaSi, in space group P4/mmm too but with its atoms arranged differently, lies 33 meV per atom below the crystal."]}, "run_times": {"this_property": ["The learned potential PET-OMat, first guess at the structure, which DFT may not use (8 atoms): 9 s on 4 vCPUs (AMD EPYC).", "The learned potential PET-OMat, screening and relaxations of candidate slabs, 4 runs (at most 96 atoms): from 28 s (1 face) to 2.9 min (13 faces) on 16 vCPUs (AMD EPYC), summing to 5.2 min.", "r²SCAN relaxation in a fixed cell, 5 runs (spin-polarised, cell with vacuum): from 32 s (16 atoms, 81 k-points, 4 steps) to 5.9 min (64 atoms, 30 k-points, 7 steps) on 16 vCPUs (AMD EPYC), summing to 13 min.", "r²SCAN single point, 9 runs (spin-polarised): from 16 s (8 atoms, 13×13×13 k-mesh) to 4.4 min (64 atoms, 56 k-points, cell with vacuum) on 16 vCPUs (AMD EPYC), summing to 13 min.", "Together these used 8.3 vCPU-hours.", "These runs were for 5 cuts of its faces together."]}}